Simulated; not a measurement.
{"formula": "CH3O7PrS", "space_group": "P4_3", "property": "band gap", "method": {"name": "HSE06, without phonons or spin–orbit coupling", "program": "our DFT code"}, "notes": ["Real 4f levels can lie within the gap, and absorb light below it.", "The remaining notes are on the crystal's structure and ground state.", "Pr is calculated as trivalent, with its 4f electrons held in the core, so their moment and levels are left out. Its PAW file is pslibrary's, regenerated with an added f projector that was set by agreement with VASP.", "Pr's filled 4f level can really lie above the anions' bands, and narrow the gap greatly. Pr₂O₃'s measured optical gap is 3.9 eV (quoted by Boust et al., arXiv:2110.00400), while in our test HSE06 gave 5.3 with Pr's 4f shell frozen."], "structure": {"cell": {"a": 6.903, "c": 11.646}, "sites": [["Pr", "4a", 0.1092, 0.3533, 0], ["H", "4a", 0.0039, 0.8348, 0.9575], ["H", "4a", 0.1715, 0.5944, 0.7739], ["H", "4a", 0.3728, 0.5363, 0.8206], ["C", "4a", 0.0913, 0.8434, 0.0359], ["S", "4a", 0.2567, 0.384, 0.3106], ["O", "4a", 0.0084, 0.8577, 0.3227], ["O", "4a", 0.1363, 0.3259, 0.2116], ["O", "4a", 0.1352, 0.4662, 0.4015], ["O", "4a", 0.1366, 0.6909, 0.0882], ["O", "4a", 0.2108, 0.6441, 0.6058], ["O", "4a", 0.2392, 0.5618, 0.8445], ["O", "4a", 0.3998, 0.5336, 0.2744]], "relaxed_in": "r²SCAN+rVV10", "starting_structure": "a measured one from the Crystallography Open Database"}, "values": {"band_gap_eV": 6.44, "gap_type": "indirect, but nearly direct", "valence_top_at": "M", "conduction_bottom_at": "Γ", "least_direct_gap_eV": 6.45, "least_direct_gap_at": "M"}, "ground_state": {"method": "r²SCAN+rVV10", "program": "our DFT code", "energy_above_hull_meV_per_atom": 25, "band_gap_eV": 5.07, "magnetic_order_without_4f_moments": "none"}, "notes_on_the_results": {"on_the_method": {"known_error": "In our tests on 19 crystals other than halides to which it gave over 6 eV, HSE06 missed the measured gap, mostly an edge of absorption, by 0.65 eV on average, and was usually too narrow."}}, "run_times": {"this_property": ["Our DFT code, HSE06 single point with band energies (52 atoms, 8 k-points, bands at 3 k-points): 2.7 min on 16 vCPUs (AMD EPYC)."]}}